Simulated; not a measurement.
{"material": "Sn(100) on WSi₂(110) (molybdenum disilicide structure)", "family": "metal films on silicides and a germanide", "design": {"metal": "Sn(100)", "substrate": "WSi2(110)"}, "interface": "Sn(100) on WSi₂(110) (molybdenum disilicide structure)", "metal_structure": "β-tin", "model": "A clean film on a clean face, at 0 K. It is strained to a common cell with at least six of its atoms to a layer, and never to a smaller one or a multiple of that, even where the two lattices match, so it usually meets the face at many different sites. The work of adhesion is the work to part them, or twice the metal's surface energy if that is less. The contact angle follows from it by the Young–Dupré equation.", "method": "r²SCAN+rVV10 with PAW at 450 eV, in the DFT code. The learned potential PET-MAD searched for the face's reconstruction and the film's placing, and DFT relaxed the lowest that it found, with the ceramic's lower half held and the film's outer layers rigid. There is no dipole correction. Each material's crystal and surface energy, and an insulator's band edges, were calculated once beforehand, and aren't among this design's timed runs.", "check_against_measurements": {"summary": "No measurement of wetting was found for these crystals, so the values are unchecked. On insulating oxides and halides, the same method's changes were 0.73 J/m² off, against 0.84 for predicting none.", "properties": {}}, "work_of_adhesion_J_per_m2": 1.19, "work_to_part_J_per_m2": 1.82, "work_to_part_before_sides_relax_J_per_m2": 2.13, "work_to_part_by_PET_MAD_J_per_m2": 1.49, "given_back_as_sides_relax_J_per_m2": {"film": 0.22, "ceramic": 0.09}, "contact_angle_degrees": 0, "metal_surface_energy_J_per_m2": 0.59, "ceramic_surface_energy_mean_of_both_faces_J_per_m2": 2.69, "first_layer_above_highest_ceramic_atom_angstrom": 2.46, "first_layer_to_nearest_ceramic_atom": {"Sn–W": {"least_angstrom": 2.79, "mean_angstrom": 3.14, "film_atoms": 12, "film_atoms_near_the_least": 8, "near_means_within_angstrom": 0.35}, "Sn–Si": {"least_angstrom": 2.68, "mean_angstrom": 2.97, "film_atoms": 12, "film_atoms_near_the_least": 8, "near_means_within_angstrom": 0.35}}, "in_the_top_angstrom_of_a_cell_of_the_bare_face": "2 Si and 1 W", "area_angstrom2": 106.0, "film_principal_strains": [0.0153, -0.0598], "angle_as_laid_between_film_shortest_in_plane_bond_and_face_shortest_repeat_degrees": 12.3, "k_mesh": [3, 2, 1], "crystals": ["WSi₂ is indexed in I4/mmm, with a = 3.205 Å, c = 7.796 Å, as DFT relaxed it. It started from the Crystallography Open Database's entry 1532195, which PET-MAD relaxed first."], "structure_relaxed_by_PET_MAD": {"cell_angstrom": [[-4.558, 7.838, 0.0], [-8.969, -7.838, 0.0], [0.0, 0.0, 29.597]], "elements": ["W", "W", "W", "W", "W", "W", "Si", "Si", "Si", "Si", "Si", "Si", "Si", "Si", "Si", "Si", "Si", "Si", "W", "W", "W", "W", "W", "W", "Si", "Si", "Si", "Si", "Si", "Si", "Si", "Si", "Si", "Si", "Si", "Si", "W", "W", "W", "W", "W", "W", "Si", "Si", "Si", "Si", "Si", "Si", "Si", "Si", "Si", "Si", "Si", "Si", "W", "W", "W", "W", "W", "W", "Si", "Si", "Si", "Si", "Si", "Si", "Si", "Si", "Si", "Si", "Si", "Si", "Sn", "Sn", "Sn", "Sn", "Sn", "Sn", "Sn", "Sn", "Sn", "Sn", "Sn", "Sn", "Sn", "Sn", "Sn", "Sn", "Sn", "Sn", "Sn", "Sn", "Sn", "Sn", "Sn", "Sn", "Sn", "Sn", "Sn", "Sn", "Sn", "Sn", "Sn", "Sn", "Sn", "Sn", "Sn", "Sn", "Sn", "Sn", "Sn", "Sn", "Sn", "Sn", "Sn", "Sn", "Sn", "Sn", "Sn", "Sn"], "positions_angstrom": [[-5.648, 1.958, 5.678], [-3.418, 5.877, 5.678], [-3.369, -1.96, 5.678], [-1.139, 1.958, 5.678], [-7.878, -1.961, 5.678], [-10.157, 1.958, 5.678], [-3.366, 3.285, 5.501], [-10.106, -0.634, 5.501], [-1.088, -0.634, 5.501], [-7.827, -4.553, 5.501], [-5.597, -0.634, 5.501], [-7.875, 3.285, 5.501], [-7.93, 0.632, 5.5], [-5.7, 4.55, 5.5], [-5.652, -3.287, 5.5], [-3.421, 0.632, 5.5], [-10.16, -3.287, 5.5], [-12.439, 0.632, 5.5], [-9.018, 0.0, 7.82], [-6.788, 3.919, 7.82], [-6.739, -3.919, 7.82], [-4.509, 0.0, 7.82], [-2.279, 3.919, 7.82], [0.0, 0.0, 7.82], [-6.762, 1.312, 7.82], [-4.531, 5.231, 7.82], [-4.483, -2.607, 7.82], [-2.253, 1.312, 7.82], [-8.992, -2.607, 7.82], [-11.27, 1.312, 7.82], [-4.535, 2.607, 7.82], [-11.274, -1.312, 7.82], [-2.256, -1.312, 7.82], [-8.995, -5.231, 7.82], [-6.765, -1.312, 7.82], [-9.044, 2.607, 7.82], [-5.65, 1.954, 10.048], [-3.417, 5.884, 10.046], [-3.373, -1.958, 10.058], [-1.136, 1.956, 10.055], [-7.875, -1.956, 10.08], [-10.159, 1.957, 10.086], [-3.396, 3.267, 10.06], [-10.132, -0.644, 10.088], [-1.103, -0.643, 10.053], [-7.851, -4.573, 10.076], [-5.636, -0.654, 10.097], [-7.906, 3.264, 10.067], [-7.902, 0.643, 10.093], [-5.672, 4.565, 10.068], [-5.629, -3.274, 10.072], [-3.398, 0.642, 10.066], [-10.126, -3.267, 10.057], [-12.398, 0.652, 10.102], [-9.016, -0.002, 12.354], [-6.778, 3.931, 12.275], [-6.744, -3.923, 12.336], [-4.49, -0.001, 12.301], [-2.289, 3.914, 12.249], [-4.572, 7.828, 12.305], [-6.729, 1.305, 12.32], [-4.523, 5.209, 12.309], [-4.508, -2.606, 12.289], [-2.287, 1.319, 12.295], [-9.006, -2.628, 12.303], [-11.273, 1.309, 12.449], [-4.532, 2.614, 12.306], [-11.294, -1.313, 12.314], [-2.206, -1.298, 12.254], [-8.993, -5.241, 12.306], [-6.765, -1.319, 12.448], [-9.028, 2.619, 12.327], [-8.978, 8.816, 15.042], [-12.826, 3.816, 14.998], [-7.752, 6.028, 14.735], [-11.401, 1.053, 15.412], [-10.57, 11.34, 14.992], [-14.281, 6.431, 14.97], [-11.157, 6.726, 15.44], [-5.738, 9.276, 14.881], [-9.88, 3.917, 15.009], [-4.431, 6.618, 15.009], [-12.833, 9.201, 14.979], [-7.479, 11.869, 14.993], [-12.417, 8.826, 18.152], [-7.139, 11.514, 17.987], [-10.82, 6.215, 18.303], [-5.687, 8.88, 18.189], [-9.434, 3.58, 18.167], [-4.19, 6.237, 18.177], [-9.306, 9.309, 18.162], [-13.031, 4.122, 18.162], [-7.798, 6.671, 18.217], [-11.629, 1.481, 18.3], [-6.366, 4.04, 17.976], [-14.604, 6.707, 18.17], [-9.006, 8.749, 21.164], [-12.731, 3.524, 21.164], [-7.487, 6.136, 21.164], [-11.212, 0.911, 21.164], [-10.525, 11.361, 21.164], [-14.25, 6.136, 21.164], [-11.248, 6.79, 21.164], [-6.004, 9.402, 21.164], [-9.729, 4.177, 21.164], [-4.485, 6.79, 21.164], [-12.768, 9.402, 21.164], [-7.524, 12.014, 21.164], [-12.388, 8.749, 24.097], [-7.144, 11.361, 24.097], [-10.869, 6.136, 24.097], [-5.625, 8.749, 24.097], [-9.35, 3.524, 24.097], [-4.105, 6.136, 24.097], [-9.386, 9.402, 24.097], [-13.111, 4.177, 24.097], [-7.867, 6.789, 24.097], [-11.592, 1.564, 24.097], [-6.348, 4.177, 24.097], [-14.63, 6.789, 24.097]]}, "structure_relaxed_by_DFT": {"cell_angstrom": [[-4.558, 7.838, 0.0], [-8.969, -7.838, 0.0], [0.0, 0.0, 29.597]], "elements": ["W", "W", "W", "W", "W", "W", "Si", "Si", "Si", "Si", "Si", "Si", "Si", "Si", "Si", "Si", "Si", "Si", "W", "W", "W", "W", "W", "W", "Si", "Si", "Si", "Si", "Si", "Si", "Si", "Si", "Si", "Si", "Si", "Si", "W", "W", "W", "W", "W", "W", "Si", "Si", "Si", "Si", "Si", "Si", "Si", "Si", "Si", "Si", "Si", "Si", "W", "W", "W", "W", "W", "W", "Si", "Si", "Si", "Si", "Si", "Si", "Si", "Si", "Si", "Si", "Si", "Si", "Sn", "Sn", "Sn", "Sn", "Sn", "Sn", "Sn", "Sn", "Sn", "Sn", "Sn", "Sn", "Sn", "Sn", "Sn", "Sn", "Sn", "Sn", "Sn", "Sn", "Sn", "Sn", "Sn", "Sn", "Sn", "Sn", "Sn", "Sn", "Sn", "Sn", "Sn", "Sn", "Sn", "Sn", "Sn", "Sn", "Sn", "Sn", "Sn", "Sn", "Sn", "Sn", "Sn", "Sn", "Sn", "Sn", "Sn", "Sn"], "positions_angstrom": [[-5.648, 1.958, 5.678], [-3.418, 5.877, 5.678], [-3.369, -1.96, 5.678], [-1.139, 1.958, 5.678], [-7.878, -1.961, 5.678], [-10.157, 1.958, 5.678], [-3.366, 3.285, 5.501], [-10.106, -0.634, 5.501], [-1.088, -0.634, 5.501], [-7.827, -4.553, 5.501], [-5.597, -0.634, 5.501], [-7.875, 3.285, 5.501], [-7.93, 0.632, 5.5], [-5.7, 4.55, 5.5], [-5.652, -3.287, 5.5], [-3.421, 0.632, 5.5], [-10.16, -3.287, 5.5], [-12.439, 0.632, 5.5], [-9.018, 0.0, 7.82], [-6.788, 3.919, 7.82], [-6.739, -3.919, 7.82], [-4.509, 0.0, 7.82], [-2.279, 3.919, 7.82], [0.0, 0.0, 7.82], [-6.762, 1.312, 7.82], [-4.531, 5.231, 7.82], [-4.483, -2.607, 7.82], [-2.253, 1.312, 7.82], [-8.992, -2.607, 7.82], [-11.27, 1.312, 7.82], [-4.535, 2.607, 7.82], [-11.274, -1.312, 7.82], [-2.256, -1.312, 7.82], [-8.995, -5.231, 7.82], [-6.765, -1.312, 7.82], [-9.044, 2.607, 7.82], [-5.648, 1.954, 10.067], [-3.419, 5.88, 10.066], [-3.371, -1.957, 10.08], [-1.137, 1.953, 10.077], [-7.873, -1.956, 10.088], [-10.16, 1.951, 10.094], [-3.407, 3.264, 10.072], [-10.136, -0.649, 10.116], [-1.105, -0.648, 10.079], [-7.849, -4.575, 10.099], [-5.641, -0.653, 10.125], [-7.911, 3.256, 10.077], [-7.898, 0.645, 10.119], [-5.662, 4.568, 10.08], [-5.63, -3.268, 10.093], [-3.4, 0.647, 10.084], [-10.12, -3.259, 10.067], [-12.396, 0.651, 10.13], [-9.015, -0.01, 12.35], [-6.78, 3.929, 12.24], [-6.741, -3.924, 12.317], [-4.498, -0.0, 12.304], [-2.283, 3.908, 12.216], [-4.567, 7.828, 12.306], [-6.743, 1.303, 12.365], [-4.523, 5.208, 12.343], [-4.515, -2.618, 12.312], [-2.293, 1.31, 12.301], [-8.992, -2.62, 12.335], [-11.265, 1.316, 12.536], [-4.534, 2.619, 12.343], [-11.284, -1.318, 12.358], [-2.208, -1.3, 12.281], [-8.975, -5.227, 12.328], [-6.772, -1.328, 12.525], [-9.043, 2.608, 12.348], [-8.83, 8.913, 15.016], [-12.75, 3.922, 14.992], [-7.782, 6.025, 14.71], [-11.471, 1.029, 15.355], [-10.586, 11.351, 14.93], [-14.288, 6.488, 14.958], [-10.984, 6.786, 15.344], [-5.718, 9.437, 14.78], [-9.837, 3.856, 14.995], [-4.567, 6.638, 15.01], [-12.769, 9.169, 14.948], [-7.421, 12.033, 14.934], [-12.426, 8.812, 18.056], [-7.16, 11.461, 17.895], [-10.831, 6.207, 18.218], [-5.663, 8.843, 18.094], [-9.38, 3.583, 18.082], [-4.158, 6.204, 18.124], [-9.345, 9.352, 18.097], [-13.083, 4.156, 18.081], [-7.827, 6.718, 18.143], [-11.635, 1.528, 18.236], [-6.338, 4.107, 17.886], [-14.622, 6.744, 18.062], [-9.006, 8.749, 21.116], [-12.731, 3.524, 21.116], [-7.487, 6.136, 21.116], [-11.212, 0.911, 21.116], [-10.525, 11.361, 21.116], [-14.25, 6.136, 21.116], [-11.248, 6.789, 21.116], [-6.004, 9.402, 21.116], [-9.729, 4.177, 21.116], [-4.485, 6.789, 21.116], [-12.767, 9.402, 21.116], [-7.523, 12.014, 21.116], [-12.388, 8.749, 24.05], [-7.143, 11.361, 24.05], [-10.868, 6.136, 24.05], [-5.624, 8.749, 24.05], [-9.349, 3.524, 24.05], [-4.105, 6.136, 24.05], [-9.386, 9.402, 24.05], [-13.111, 4.177, 24.05], [-7.866, 6.789, 24.05], [-11.591, 1.564, 24.05], [-6.347, 4.177, 24.05], [-14.63, 6.789, 24.05]]}, "work_of_adhesion_is_capped": "The calculated work to part is larger than the metal's own work of cohesion, so the work of adhesion is the latter. The work to part is the interface's, and a margin of under about 0.1 J/m² doesn't settle which would break first.", "run_times": ["search of a film's placings with PET-MAD (120 atoms): 87 s on 16 vCPUs (AMD EPYC).", "r²SCAN+rVV10 relaxation of a slab, 5 runs (48 to 120 atoms): 47 to 969 s each on 16 vCPUs (AMD EPYC, Intel Xeon)."]}